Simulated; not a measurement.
{"formula": "CaSc3Pd4", "space_group": "R-3m", "property": "orbital make-up of the electronic states", "method": {"name": "r²SCAN, with Löwdin's projections of the states", "program": "our DFT code", "known_error": "In our tests on 61 crystals, our DFT code and VASP agreed within 0.05 eV on a centre and 1 point on a share nine times in ten, but another choice of orbitals often changes a share by 10 to 60% of itself, and typically moves a centre by 0.1 eV, or by 0.3 for an early metal's d and 0.7 for a metal's p."}, "notes": ["Our DFT code projects the states on free atoms' orbitals, made orthogonal by Löwdin's method, and our own script averages over energy, so counts and shares are approximate.", "A shell's centre is the mean energy of the middle 80% of its filled states, over all its element's atoms, and its marks are the means around their 10% and 90% points. Its count includes its share of the bonds, so a formally empty shell has one too.", "Energies are from the Fermi level, and states are counted down to −12 eV, or −17 for Sc 3d. A shell may have gaps between its marks, so its centre is a mean and needn't be a level. Weight in a distant band can pull a mark far out, and the centre too.", "Densities of states are of both spins, and are converged to about 5%, except beside narrow peaks and in dips. Those at the Fermi level are averaged over about 0.1 eV, so beside a steep edge they take in its tail.", "The rest of the states lies in shells that aren't named, such as most elements' outer s, or in no orbital, as between the atoms. Most metals' empty p shells aren't projected on, so their neighbours' counts and shares take in part of that weight.", "The empty d shell of Ca is projected on for the shares, and not for the counts.", "The d shells of Ca and Sc are wide enough to take in part of the neighbours' states, so their weight in the filled states and at the Fermi level can be too high."], "structure": {"cell": {"a": 4.686, "c": 23.712}, "sites": [["Ca", "3a", 0, 0, 0], ["Sc", "3b", 0, 0, 0.5], ["Sc", "6c", 0, 0, 0.2477], ["Pd", "6c", 0, 0, 0.1305], ["Pd", "6c", 0, 0, 0.3858]], "relaxed_in": "r²SCAN", "starting_structure": "a calculated one from the Alexandria database"}, "values": {"filled_shells": {"Sc 3d": {"electrons_per_atom": 1.7, "centre_eV": -2.33, "lower_mark_eV": -4.4, "upper_mark_eV": -0.2}, "Pd 4d": {"electrons_per_atom": 9.4, "centre_eV": -3.49, "lower_mark_eV": -4.4, "upper_mark_eV": -2.5}}, "states_at_the_fermi_level_per_eV_per_atom": 0.54, "mean_states_per_eV_per_atom_in_ranges_from_the_fermi_level": {"−1.5 to 0 eV": 0.45, "−0.3 to 0 eV": 0.55, "0 to 0.3 eV": 0.56, "0 to 1.5 eV": 0.92}, "shares_at_the_fermi_level_percent": {"Sc 3d": 48, "Pd 4d": 13, "Ca 3d": 7, "the rest": 32}, "states_at_the_fermi_level_per_eV_per_atom_of_its_element": {"Ca 3d": 0.31, "Sc 3d": 0.7, "Pd 4d": 0.14}}, "ground_state": {"method": "r²SCAN", "program": "our DFT code", "energy_above_hull_meV_per_atom": 33, "magnetic_order": "none"}, "notes_on_the_results": {"notes": ["Within 1.5 eV of the Fermi level the density of states, per eV and atom and averaged over about 0.1 eV, is highest (1.55) at +1.20 eV. Within 1.5 eV of the Fermi level it is lowest (0.31) at the lower end of that range.", "The remaining notes are on the crystal's structure and ground state.", "The crystal lies 33 meV per atom above another structure of this formula, one built by analogy with a form of LiSc₃Pd₄, in space group P4/mmm."]}, "run_times": {"this_property": ["Our DFT code, r²SCAN single point with density of states, 2 runs (8 atoms, 9×9×9 k-mesh, 16×16×16 k-mesh for the density of states): 25 to 26 s each on 16 vCPUs (AMD EPYC).", "Of these, the runs added for the analysis of the shells (methods run: r²SCAN) used 6.9 vCPU-minutes.", "Of these, the runs added for the analysis of the Fermi level (methods run: r²SCAN) used 6.7 vCPU-minutes.", "A calculation may also rest on runs that weren't added for it."]}}